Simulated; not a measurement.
{"formula": "PdZn2Al", "space_group": "P6_3/mmc", "property": "orbital make-up of the electronic states", "method": {"name": "r²SCAN, with Löwdin's projections of the states", "program": "our DFT code", "known_error": "In our tests on 61 crystals, our DFT code and VASP agreed within 0.05 eV on a centre and 1 point on a share nine times in ten, but another choice of orbitals often changes a share by 10 to 60% of itself, and typically moves a centre by 0.1 eV, or by 0.3 for an early metal's d and 0.7 for a metal's p."}, "notes": ["Our DFT code projects the states on free atoms' orbitals, made orthogonal by Löwdin's method, and our own script averages over energy, so counts and shares are approximate.", "A shell's centre is the mean energy of the middle 80% of its filled states, over all its element's atoms, and its marks are the means around their 10% and 90% points. Its count includes its share of the bonds, so a formally empty shell has one too.", "In our tests against measurement (in arXiv:1505.05245 and arXiv:2007.11150), r²SCAN put the d states of Zn and Cd 1.6 to 3.2 eV too high.", "Energies are from the Fermi level, and states are counted down to −12 eV, or −17 for Zn 3d and Al 3p. A shell may have gaps between its marks, so its centre is a mean and needn't be a level. Weight in a distant band can pull a mark far out, and the centre too.", "Densities of states are of both spins, and are converged to about 5%, except beside narrow peaks and in dips. Those at the Fermi level are averaged over about 0.1 eV, so beside a steep edge they take in its tail.", "The rest of the states lies in shells that aren't named, such as most elements' outer s, or in no orbital, as between the atoms. Most metals' empty p shells aren't projected on, so their neighbours' counts and shares take in part of that weight."], "values": {"filled_shells": {"Pd 4d": {"electrons_per_atom": 9.5, "centre_eV": -4.18, "lower_mark_eV": -6.0, "upper_mark_eV": -2.8}, "Zn 3d": {"electrons_per_atom": 10.0, "centre_eV": -7.6, "lower_mark_eV": -8.0, "upper_mark_eV": -7.0}, "Al 3p": {"electrons_per_atom": 2.8, "centre_eV": -3.63, "lower_mark_eV": -7.8, "upper_mark_eV": -0.6}}, "states_at_the_fermi_level_per_eV_per_atom": 0.21, "mean_states_per_eV_per_atom_in_ranges_from_the_fermi_level": {"−1.5 to 0 eV": 0.33, "−0.3 to 0 eV": 0.23, "0 to 0.3 eV": 0.21, "0 to 1.5 eV": 0.17}, "shares_at_the_fermi_level_percent": {"Al 3p": 48, "Pd 4d": 11, "Zn 3d": 2, "the rest": 39}, "states_at_the_fermi_level_per_eV_per_atom_of_its_element": {"Pd 4d": 0.09, "Zn 3d": 0.008, "Al 3p": 0.41}}, "structure": {"cell": {"a": 4.233, "c": 7.873}, "sites": [["Pd", "2c", "1/3", "2/3", 0.25], ["Zn", "4f", "1/3", "2/3", 0.5789], ["Al", "2b", 0, 0, 0.25]], "relaxed_in": "r²SCAN", "starting_structure": "a calculated one from the Alexandria database"}, "ground_state": {"method": "r²SCAN", "program": "our DFT code", "energy_above_hull_meV_per_atom": 67, "magnetic_order": "none"}, "notes_on_the_results": {"notes": ["Within 1.5 eV of the Fermi level the density of states, per eV and atom and averaged over about 0.1 eV, is highest (0.45) at −1.30 eV. Within 1.5 eV of the Fermi level it is lowest (0.13) at +1.15 eV."]}, "run_times": {"this_property": ["Our DFT code, r²SCAN single point with density of states (8 atoms, 500 k-points, 2,916-point k-mesh for the density of states): 24 s on 4 vCPUs (AMD EPYC)."]}}